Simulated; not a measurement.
{"material": "amorphous Ti₆₀Si₂₀La₁₄Hf₆ oxide", "family": "amorphous high-κ oxides", "design": {"base": "Ti", "second": "Hf", "second_percent": 6, "third": "Si", "third_percent": 20, "fourth": "La", "fourth_percent": 14, "nitrogen": 0}, "nominal_atomic_percent": {"Hf": 2.05, "La": 4.78, "O": 65.87, "Si": 6.83, "Ti": 20.48}, "method": "The learned potential PET-MAD-S 1.6 cooled 6 melts of about 99 atoms (starting temperature 2900 to 3600 K) at 64 to 79 K/ps, with its pressure corrected to DFT's, to 45% of their starting temperature, and then to 300 K in a few ps. r²SCAN+rVV10 then relaxed each glass's atoms and volume at 0 K. Springs kept the hot anions from pairing. So fast a quench leaves more disorder than a real glass has, and the composition may really crystallise or unmix. VASP then calculated the cells in r²SCAN+rVV10 at one k-point, without spin. A cell counts as relaxed if no force is over 0.15 eV/Å. A learned potential proposes how the ions follow a strain or a field, and directions in which it slides are pinned. That can leave one cell's modulus a fifth too high. The moduli are Voigt's averages, an upper bound. Neighbours are counted within 1.32 times the cation's usual distance to its three nearest anions, and their means are over the cations. The mean bond length averages each kind of bond's median. The formation energy is from the elements' crystals and molecules, whose runs had their own cutoff and k-meshes, with no correction. The electrons' responses are plain r²SCAN's. The spectrum is of independent electrons on a finer mesh, with the empty bands raised by HSE06's shift. Tauc's line is fitted where α is 30,000 to 200,000 per cm, and no gap is given where it ends well below the cells' lowest transitions. The index is at 633 nm, from ε∞ in a finite field, with that spectrum's dispersion.", "check_against_measurements": {"summary": "Against measurements on dense films and bulk glasses of oxides and oxynitrides, this method's mean error, and its root-mean-square error in a change, were: density 1% low and 5% (45 cases); Young's modulus 18% low and 21% (29 cases); index 1% high and 3% (34 cases); dielectric constant κ 3% low and 37% (76 cases); Tauc gap 13% low and 23% (31 cases, and 1 with no value). Over amorphous materials of all sorts, they were 1% high and 2% for 50 bond lengths, and 1% high and 13% for 53 coordination numbers. No formation energy or thermal conductivity was compared.", "properties": {"density": {"bar": "met", "least_change_taken_as_resolved": "12%"}, "Young's modulus": {"bar": "missed, with an error in a change of 21% (23% among films), against a bar of 11% and 64% for predicting no change", "least_change_taken_as_resolved": "26%"}, "refractive index": {"bar": "missed, with an error in a change of 4.1% among films, against a bar of 3.5% and 19% for predicting no change", "least_change_taken_as_resolved": "7%"}, "dielectric constant κ": {"bar": "missed, with an error in a change of 37% (45% among films), against a bar of 15% and 90% for predicting no change", "least_change_taken_as_resolved": "57%"}, "Tauc gap": {"bar": "missed, with an error in a change of 23%, against a bar of 9% and 39% for predicting no change", "least_change_taken_as_resolved": "26%"}, "mean bond length": {"bar": "missed, with an error in a change of 2.7% among films, against a bar of 2% and 22% for predicting no change", "least_change_taken_as_resolved": "4%"}, "mean coordination number": {"bar": "missed, with an error in a change of 13% (15% among films), against a bar of 10% and 69% for predicting no change", "least_change_taken_as_resolved": "17%"}}}, "density_g_per_cm3": {"mean": 4.424, "standard_error": 0.046, "cells": 6}, "youngs_modulus_gpa": {"mean": 105.118, "standard_error": 6.128, "cells": 6}, "refractive_index": {"mean": 2.144, "standard_error": 0.021, "cells": 4}, "static_dielectric_constant": {"mean": 19.946, "standard_error": 0.527, "cells": 4}, "tauc_gap_ev": {"mean": 4.242, "standard_error": 0.031, "cells": 4}, "mean_coordination": {"mean": 5.562, "standard_error": 0.048, "cells": 6}, "mean_bond_length_angstrom": {"mean": 2.014, "standard_error": 0.009, "cells": 6}, "formation_energy_ev_per_atom": {"mean": -3.338, "standard_error": 0.01, "cells": 6}, "reuss_lower_bound_on_youngs_modulus_gpa": 94.59, "neighbours": {"Hf": {"O": {"number": 6.5, "median_distance_angstrom": 2.105}}, "La": {"O": {"number": 7.929, "median_distance_angstrom": 2.527}}, "O": {"Hf": {"number": 0.199, "median_distance_angstrom": 2.105}, "La": {"number": 0.566, "median_distance_angstrom": 2.527}, "Si": {"number": 0.418, "median_distance_angstrom": 1.629}, "Ti": {"number": 1.696, "median_distance_angstrom": 1.926}}, "Si": {"O": {"number": 4.0, "median_distance_angstrom": 1.629}}, "Ti": {"O": {"number": 5.451, "median_distance_angstrom": 1.926}}}, "spectrum": {"note": "Near and below the gap it includes the defect states that so fast a quench leaves.", "photon_energy_ev": [3.2, 3.7, 4.2, 4.7, 5.2, 5.7, 6.2, 6.7, 7.2], "epsilon_2": [0.0, 0.0, 0.019, 0.644, 2.535, 4.318, 4.75, 4.668, 4.493]}, "notes_on_the_results": {"remarks": ["HSE06's highest filled and lowest empty levels at Γ, which may be a defect's, lie 4.20, 4.41, 4.37, 4.16 eV apart in the cells. It puts the six levels on each side of the gap 1.21 eV further apart, on average, than r²SCAN does.", "Tauc's line is fitted to the cells' mean r²SCAN spectrum of independent electrons, raised by that much, where α is 30,000 to 200,000 cm⁻¹. α first reaches 10,000 cm⁻¹ at 4.40 eV and 100,000 cm⁻¹ at 4.85 eV.", "The cells' own indices are 2.167, 2.108, 2.191, 2.111, and those cells' mean density is 4.407 g/cm³."]}, "run_times": ["melt and quench on the learned potential PET-MAD-S 1.6 (with VASP's single points, to correct its pressure), 6 runs (97 to 102 atoms): 6,347 to 7,503 s each on 4 vCPUs (AMD EPYC).", "r²SCAN+rVV10 relaxation in VASP, 6 runs (97 to 102 atoms): 569 to 1,776 s each on 16 vCPUs (AMD EPYC).", "r²SCAN response to a field in VASP, 4 runs (97 to 100 atoms): 1,745 to 3,511 s each on 16 vCPUs (AMD EPYC).", "r²SCAN+rVV10 force constants in VASP, 4 runs (97 to 100 atoms): 994 to 1,050 s each on 16 vCPUs (AMD EPYC).", "r²SCAN+rVV10 elastic constants in VASP, 6 runs (97 to 102 atoms): 1,109 to 2,032 s each on 16 vCPUs (AMD EPYC, Intel Xeon).", "HSE06 levels in VASP, 4 runs (97 to 100 atoms): 241 to 366 s each on 16 vCPUs (AMD EPYC, Intel Xeon).", "r²SCAN optical spectrum in VASP, 4 runs (97 to 100 atoms): 533 to 1,263 s each on 16 vCPUs (AMD EPYC, Intel Xeon)."]}